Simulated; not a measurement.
{"formula": "Sr3Ag2In", "space_group": "P4/mmm", "property": "relaxed structure and formation energy", "method": {"name": "r²SCAN", "program": "dft", "known_error": "On alloys and other crystals with few anions or none in our tests, it missed measured formation enthalpies by 0.05 eV per atom and volumes by 1.5% on average. Its competing phases and elements may have used any of our builds. Put on one zero, their energies agreed within 0.13 meV per atom in nine of ten, but about one magnetic run in fifty ended in another state."}, "notes": ["A learned potential took the relaxation's first steps, and DFT finished it. No distortion of lower symmetry was looked for, except any that an order of spins or orbitals brings, so the crystal may be unstable against one.", "The hull is built from a list of measured and predicted phases of these elements, in the same method. Most of those were relaxed by a learned potential and then loosely by DFT, which in a few left the potential's cell as it was.", "In our tests the cohesive energies of 22 transition metals missed by 0.4 eV per atom on average, and a compound carries its elements' errors in proportion.", "The states at the Fermi level are averaged over about 0.1 eV.", "A label such as Sr1 counts that element's sites, in the structure's order.", "The formation energy is relative to fcc Sr (ferromagnetic in r²SCAN, unlike the real metal; the moments lower that metal by about 8 meV per Sr atom), fcc Ag and tetragonal In.", "Our list of phases has no other structure of this formula, so none was compared."], "structure": {"cell": {"a": 3.884, "c": 12.267}, "sites": [["Sr", "1a", 0, 0, 0], ["Sr", "2g", 0, 0, 0.3228], ["Ag", "2h", 0.5, 0.5, 0.1611], ["In", "1d", 0.5, 0.5, 0.5]], "relaxed_in": "r²SCAN", "before_relaxation": {"source": "a calculated one from the Alexandria database", "space_group": "P4/mmm", "cell": {"a": 3.94, "c": 12.222}, "sites": [["Sr", "1a", 0, 0, 0], ["Sr", "2g", 0, 0, 0.3243], ["Ag", "2h", 0.5, 0.5, 0.1613], ["In", "1d", 0.5, 0.5, 0.5]]}}, "values": {"formation_energy_eV_per_atom": -0.332, "energy_above_hull_meV_per_atom": 48, "cohesive_energy_eV_per_atom": 2.59, "band_gap_eV": 0.0, "states_at_fermi_level_per_eV_per_atom": 0.63, "unenhanced_sommerfeld_coefficient_mJ_per_K2_per_mol_of_atoms": 1.48, "density_g_per_cm3": 5.33, "volume_Å3_per_atom": 30.84, "magnetic_order": "none", "dimensions_of_bonding": 3, "is_polar": false, "nearest_neighbours_Å": {"Sr–Ag": 3.38, "Sr–In": 3.5}, "neighbours": {"Sr1": "8 Ag at 3.38 Å and 6 Sr (4 at 3.88 and 2 at 3.96 Å)", "Sr2": "4 Ag at 3.39 Å, 4 In at 3.50 Å and 5 Sr (4 at 3.88 and 1 at 3.96 Å)", "Ag": "8 Sr (4 at 3.38 and 4 at 3.39 Å)", "In": "8 Sr at 3.50 Å"}, "shortest_distances_of_other_pairs_Å": {"Ag–Ag": 3.88, "In–In": 3.88}, "lowest_mixture_of_other_formulas": [{"formula": "SrAg", "space_group": "Pnma", "share_of_atoms": 0.667, "formation_energy_eV_per_atom": -0.289, "structure_is_from": "the Materials Project"}, {"formula": "SrIn", "space_group": "Fdd2", "share_of_atoms": 0.333, "formation_energy_eV_per_atom": -0.564, "structure_is_from": "the Materials Project"}], "energy_above_that_mixture_meV_per_atom": 48}, "notes_on_the_results": {"notes": ["No lower state came from starting with parallel spins."]}, "run_times": {"relaxation_and_ground_state": ["The learned potential PET-MAD, first guess at the structure, which DFT may not use (6 atoms): 14 s on 4 vCPUs (AMD EPYC).", "r²SCAN single point, 5 runs (6 atoms): from 5 s (243 k-points, light settings) to 18 s (243 k-points, spin-polarised, light settings) on 4 vCPUs (AMD EPYC), summing to 54 s.", "r²SCAN relaxation (6 atoms, 196 k-points, 5 steps): 15 s on 4 vCPUs (AMD EPYC).", "r²SCAN relaxation (6 atoms, 486 k-points, 5 steps): 11 s on 16 vCPUs (AMD EPYC).", "r²SCAN single point with band energies (6 atoms, 256 k-points, bands at 126 k-points): 17 s on 4 vCPUs (AMD EPYC).", "Together these used 9.6 vCPU-minutes."]}}